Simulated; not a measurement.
{"formula": "C7H7CoNO6", "space_group": "C2/c", "property": "one free layer's structure and bands, and the energy to peel it off the crystal", "method": {"name": "r²SCAN+rVV10, with HSE06 for the gap that is marked so", "program": "dft", "known_error": "Layers with moments or a Hubbard U are all but untested against measurement, and in our tests of r²SCAN+rVV10 on others its exfoliation energies lay within the wide scatter of measurements for three crystals and 35% under the one measurement for a fourth, the gaps of 11 monolayers were on average a fifth narrower than tunnelling spectra give on a substrate (which itself narrows them), and the ionisation energies of three dichalcogenides were within 0.15 eV of the usual values on a substrate, so that with the narrow gaps their affinities came out 0.4 to 0.6 eV too large, while wide-gap BN's ionisation energy was 1.5 eV too small. Those tests were all without HSE06."}, "notes": ["The layers touch through hydrogen atoms and may be held by hydrogen bonds, which hold none of the crystals in our tests.", "Here k is in the reciprocal vectors of the layer's cell.", "The layer's values leave out spin–orbit coupling.", "The free layer keeps the order of spins that it has within the crystal, though the crystal as a whole is antiferromagnetic, and no other was tried.", "The shortest contact between the crystal's layers is H–O.", "The layer was relaxed with about 14 Å of vacuum between its images, keeping its symmetry, and wasn't tested for distortions or unstable vibrations. Its cell is converged to about 0.3% by its stress, with any steps made between relaxations in fixed cells.", "The space group and the ground state are the bulk crystal's, as are the sizes of the errors in the later notes, though their warnings about the method hold for the layer too.", "The remaining notes are on the crystal's structure and ground state.", "Without a U, the gap in r²SCAN+rVV10 of a compound with moments on an open d shell can be several times too narrow.", "r²SCAN+rVV10 can choose the wrong magnetic order, or give one to a crystal that really has none."], "caution": "Some of these results are doubtful; see the notes after them.", "values": {"exfoliation_energy_meV_per_Å2": 31.3, "exfoliation_energy_meV_per_atom": 83, "exfoliation_energy_without_relaxing_the_layer_meV_per_Å2": 39.0, "layer_band_gap_eV": 2.16, "layer_gap_is_direct": null, "layer_least_direct_gap_within_one_spin_eV": 2.16, "layer_least_direct_gap_at": "Γ", "layer_band_gap_hse06_eV": 4.38, "layer_ionisation_energy_eV": 4.9, "layer_electron_affinity_eV": 2.74, "layer_magnetic_order": "ferromagnetic", "layer_net_moment_μB_per_formula_unit": 3.0, "layer_thickness_between_outermost_nuclei_Å": 4.65, "layer_strain_when_freed_percent": {"least": -2.9, "greatest": 1.0}, "layer_spacing_in_the_crystal_Å": 3.47, "shortest_contact_between_layers_Å": 1.74}, "structure": {"free_layer": {"layer_group_in_its_standard_setting": "c211", "cell": {"a": 7.675, "b": 7.675, "gamma": 103.6}, "columns": ["element", "x", "y", "height_Å", "moment_within_its_sphere_μB"], "atoms": [["N", 0.9022, 0.0978, 0.0, 0.03], ["H", 0.688, 0.3733, -2.326, 0.0], ["H", 0.6171, 0.1673, -2.317, 0.0], ["H", 0.6948, 0.873, -0.223, 0.0], ["H", 0.2229, 0.7771, 0.0, 0.0], ["H", 0.127, 0.3052, 0.223, 0.0], ["H", 0.8327, 0.3829, 2.317, 0.0], ["H", 0.6267, 0.312, 2.326, 0.0], ["Co", 0.7268, 0.2732, 0.0, 2.58], ["C", 0.8672, 0.6043, -0.145, 0.0], ["C", 0.8385, 0.9204, -0.121, 0.0], ["C", 0.9489, 0.8003, -0.096, 0.0], ["C", 0.1331, 0.8669, 0.0, 0.0], ["C", 0.1997, 0.0511, 0.096, 0.0], ["C", 0.0796, 0.1615, 0.121, 0.0], ["C", 0.3957, 0.1328, 0.145, 0.0], ["O", 0.7239, 0.2618, -2.202, 0.02], ["O", 0.7149, 0.5473, -0.659, 0.03], ["O", 0.5027, 0.0488, -0.373, 0.04], ["O", 0.9512, 0.4973, 0.373, 0.04], ["O", 0.4527, 0.2851, 0.659, 0.03], ["O", 0.7382, 0.2761, 2.202, 0.02]], "relaxed_in": "r²SCAN+rVV10"}, "bulk_crystal": {"cell": {"a": 9.773, "b": 11.949, "c": 7.216, "beta": 105.64}, "sites": [["N", "4e", 0, 0.1544, 0.25], ["H", "4e", 0, 0.8301, 0.25], ["H", "8f", 0.0656, 0.3966, 0.6109], ["H", "8f", 0.1132, 0.2718, 0.5975], ["H", "8f", 0.2029, 0.1454, 0.2187], ["Co", "4e", 0, 0.3354, 0.25], ["C", "4e", 0, 0.9208, 0.25], ["C", "8f", 0.1141, 0.0966, 0.2357], ["C", "8f", 0.1201, 0.0198, 0.7401], ["C", "8f", 0.2459, 0.4224, 0.2643], ["O", "8f", 0.0358, 0.3252, 0.5451], ["O", "8f", 0.1306, 0.4764, 0.2215], ["O", "8f", 0.253, 0.1796, 0.6908]], "relaxed_in": "r²SCAN+rVV10", "starting_structure": "a measured one from the Crystallography Open Database"}}, "ground_state": {"method": "r²SCAN+rVV10", "program": "dft", "energy_above_hull_meV_per_atom": 146, "magnetic_order": "antiferromagnetic"}, "notes_on_the_results": {"notes": ["The layer changes its shape when it's freed, with atoms moving by up to 0.9 Å.", "In the search for a better stacking of the layers, at least one stacking formed or broke a bond as its atoms relaxed, and is counted as it was before that.", "The layer's gap comes out indirect, with its valence top at a point near k = (0.17, 0.17) and its conduction bottom at Γ, but by under 0.1 eV, too little for the method to settle.", "In HSE06, by the DFT code, at the same positions and without spin–orbit coupling, the layer's gap is 4.38 eV. The crystal's gap in HSE06 is 3.75 eV."]}, "run_times": {"this_property": ["r²SCAN+rVV10 single point, 17 runs (spin-polarised): from 15 s (22 atoms, 9 k-points, cell with vacuum) to 43 s (44 atoms, 36 k-points) on 16 vCPUs, summing to 8.8 min.", "r²SCAN+rVV10 relaxation in a fixed cell, 9 runs (spin-polarised): from 19 s (22 atoms, 9 k-points, cell with vacuum, 6 steps) to 2.1 min (44 atoms, 36 k-points, 14 steps) on 16 vCPUs (AMD EPYC), summing to 7.9 min.", "r²SCAN+rVV10 single point with band energies, 2 runs (22 atoms, 9 k-points, spin-polarised, cell with vacuum): 32 s (bands at 24 k-points) and 43 s (bands at 38 k-points) on 16 vCPUs (AMD EPYC).", "HSE06 single point with band energies (22 atoms, 9 k-points, bands at 1 k-point, spin-polarised, cell with vacuum): 53 s on 32 vCPUs (AMD EPYC).", "HSE06 single point with band energies (44 atoms, 3×3×3 k-mesh, bands at 3 k-points, spin-polarised): 2.6 min on 16 vCPUs (AMD EPYC).", "Together these used 5.9 vCPU-hours."]}}